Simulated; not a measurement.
{"formula": "Ca6Sb2AsP", "space_group": "P2_1/c", "property": "self-trapping of a carrier as a small polaron", "of": {"carrier": "electron"}, "method": {"name": "r²SCAN+rVV10 supercell at one k-point, searched from several distortions in PBEsol, with the carrier's self-interaction avoided by taking its energy from an orbital of the distorted, neutral cell and its forces from a run with a twentieth of it", "program": "VASP 6.6.1, with our DFT code for the permittivities", "known_error": "In 34 cases in oxides and halides, of which only three were free holes, it agreed with measurement on whether a carrier traps itself."}, "notes": ["A starting distortion around a single atom was calculated for Ca, and for no other element.", "Only a few of the crystal's bonds and sites were distorted, so a trap elsewhere isn't ruled out.", "The values leave out spin–orbit coupling.", "The remaining notes are on the crystal's structure and ground state.", "The gap in r²SCAN+rVV10 is typically 20 to 30% too narrow, by our tests."], "values": {"trapping_energy_eV": 0.0}, "structure": {"cell": {"a": 7.446, "b": 7.862, "c": 12.933, "beta": 125.13}, "sites": [["Ca", "4e", 0.1357, 0.1926, 0.4413], ["Ca", "4e", 0.251, 0.6976, 0.4402], ["Ca", "4e", 0.3712, 0.0525, 0.2526], ["Sb", "4e", 0.2296, 0.0696, 0.7498], ["As", "2a", 0, 0, 0], ["P", "2d", 0.5, 0, 0.5]], "relaxed_in": "r²SCAN+rVV10", "starting_structure": "a calculated one from the Alexandria database"}, "ground_state": {"method": "r²SCAN+rVV10", "program": "our DFT code", "energy_above_hull_meV_per_atom": 13, "magnetic_order": "none"}, "notes_on_the_results": {"notes": ["The supercell has 60 atoms, and its images lie 10.8 Å apart. In that cell, at one mean-value k-point, away from Γ, VASP relaxed four starting distortions with PBEsol, in which none bound the electron, and then the likeliest of them with r²SCAN+rVV10. In r²SCAN+rVV10, at that k-point, the undistorted cell's lowest empty orbital is 86% on Ca and 12% on Sb, counting only what lies within spheres about the atoms, which would miss much of it if it is s-like.", "No self-trapped electron was found. From the likeliest starting structure it spread too far to count as localised in both functionals, even when the forces that it exerts on the atoms were artificially increased. So the trapping energy is given as 0. A large polaron, wider than the cell, isn't ruled out."]}, "run_times": {"this_property": ["Our DFT code, r²SCAN single point (20 atoms, 18 k-points): 20 s on 4 vCPUs (AMD EPYC).", "Our DFT code, r²SCAN single point (20 atoms, 72 k-points): 15 s on 16 vCPUs (AMD EPYC).", "Our DFT code, r²SCAN single point with band energies (20 atoms, 18 k-points, bands at 53 k-points): 15 s on 16 vCPUs (AMD EPYC).", "Our DFT code, r²SCAN single point with band energies (20 atoms, 18 k-points, bands at 5 k-points): 20 s on 4 vCPUs (AMD EPYC).", "Our DFT code, r²SCAN DFPT Γ-point phonons, permittivity and Born charges with their ground state (20 atoms, 36 k-points, further k-points of its own for the field's response): 3.1 min on 16 vCPUs (Intel Xeon)."]}}